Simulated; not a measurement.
{"formula": "BaMg2OsH8", "space_group": "P4_2/mmc", "property": "Bader charges", "method": {"name": "r²SCAN, with Bader's analysis of the density", "program": "our DFT code", "known_error": "In our tests on over 100 crystals, our DFT code's and VASP's mean charges of an element differed by 0.01 e in the median, and by about 0.3 e at most, in perchlorates, where our DFT code's match a calculation with all the electrons."}, "notes": ["Sites are numbered by element in the order of the structure's list, and are given only where an element's atoms differ by 0.05 e or more.", "A Bader charge is not an oxidation state: in a salt it's usually smaller, and in an alloy it also counts how the atoms share the space.", "Our own script averages the atoms' charges, and gives any maximum of the density on a bond between two like atoms of a non-metal or metalloid to those atoms.", "The values leave out spin–orbit coupling.", "The remaining notes are on the crystal's structure and ground state.", "The gap in r²SCAN is typically 20 to 30% too narrow, by our tests."], "structure": {"cell": {"a": 4.964, "c": 10.809}, "sites": [["Ba", "2c", 0, 0.5, 0], ["Mg", "4i", 0, 0.5, 0.3604], ["Os", "2e", 0, 0, 0.25], ["H", "4g", 0, 0, 0.0936], ["H", "4k", 0.2498, 0.5, 0.5], ["H", "8n", 0.2436, 0.2436, 0.25]], "relaxed_in": "r²SCAN", "starting_structure": "a measured one from the Crystallography Open Database"}, "values": {"mean_charges_e": {"Ba": 1.5, "Mg": 1.67, "Os": -0.21, "H": -0.58}, "charges_of_unlike_sites_e": {"H1": -0.45, "H2": -0.81, "H3": -0.53}, "mean_basin_volumes_Å3": {"Ba": 25.6, "Mg": 5.8, "Os": 20.4, "H": 9.4}}, "ground_state": {"method": "r²SCAN", "program": "our DFT code", "energy_above_hull_meV_per_atom": 0, "magnetic_order": "none"}, "run_times": {"this_property": ["Our DFT code, r²SCAN single point with Bader charges (24 atoms, 144 k-points): 20 s on 4 vCPUs (AMD EPYC)."]}}